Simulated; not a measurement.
{"formula": "Pd2ZrSb", "space_group": "P6_3/mmc", "property": "optical response and colour of a metal", "method": {"name": "r²SCAN", "program": "dft", "known_error": "In our tests on 21 metals, its reflectance near 633 nm missed the measured one by 4 percentage points in the median, but by 19 to 28 in copper, TiN and AuAl₂, and in an earlier test by 38 in VN."}, "notes": ["The spectrum is that of independent particles, without local fields or spin–orbit coupling. The free electrons' damping isn't calculated, but taken as 0.1 eV. The transitions between bands are smeared by 0.1 eV, and their lifetimes, which would smooth peaks and dips, are left out.", "A reflectance is a flat surface's at normal incidence, and the colour is that of its mirror reflection in daylight. They and ε are means over polarisations. The film is free-standing and has that mean ε, and the sunlight is AM1.5G. The sphere is far smaller than the wavelength, and a value for a range is a mean over photon energy. The dip is the lowest clear local minimum from 390 to 750 nm, and its place is only rough.", "The lowest plasmon is taken as the first energy at which ε₁ rises through zero with an ε₂ under 2, or under 5 if that zero is sharp. The strongest peak of energy loss can lie far higher. Over 8 eV ε₁ often grazes zero, so the plasmon can be many eV wide, and another zero could have counted. Its energy hasn't been tested against measurement."], "values": {"unscreened_plasma_energy_of_free_electrons_eV": 3.56, "least_unscreened_plasma_energy_over_polarisations_eV": 1.97, "polarisation_of_plasmon_and_onset": "across c", "lowest_plasmon_eV": 13.38, "interband_onset_eV": null, "reflectance_percent": {"450 nm": 47, "550 nm": 45, "633 nm": 48, "650 nm": 48}, "permittivity_at_633_nm": {"ε1": 5.8, "ε2": 18}, "dip_in_reflectance": {"wavelength_nm": 510, "reflectance_percent": 43}, "interband_ε2": {"0.5 eV": 11, "0.75 eV": 24, "1 eV": 29, "1.25 eV": 19, "1.5 eV": 18, "2 eV": 18, "3 eV": 16, "5 eV": 8.6}, "colour_CIELAB": {"L*": 73, "a*": 4, "b*": -1, "C*": 4}, "sunlight_absorbed_by_an_opaque_piece_percent": 50, "daylight_through_a_10_nm_film_percent": 27, "width_of_hyperbolic_range_eV": 0.04, "absorption_of_a_small_sphere_in_water_um2_per_um3": {"400 to 700 nm": 12, "700 to 1350 nm": 5.3}, "mean_interband_ε2_from_800_to_2500_nm": 21}, "structure": {"cell": {"a": 4.449, "c": 8.722}, "sites": [["Pd", "4f", "1/3", "2/3", 0.5943], ["Zr", "2c", "1/3", "2/3", 0.25], ["Sb", "2a", 0, 0, 0]], "relaxed_in": "r²SCAN", "starting_structure": "a calculated one from the Alexandria database"}, "ground_state": {"method": "r²SCAN", "program": "dft", "energy_above_hull_meV_per_atom": 89, "magnetic_order": "none"}, "notes_on_the_results": {"notes": ["The free electrons' plasma energy is 3.56 eV (4.1 across c and 2.0 along c). The plasmon is given for light polarised across c, where the crystal conducts best. That polarisation's ε₁ first rises through zero at 0.64 eV, but with an ε₂ of 20 that is too damped to count as a plasmon. The lowest zero that is sharp, or has little loss, is the plasmon at 13.38 eV.", "Up to 8 eV, the mean ε₂ of the transitions between bands has a local peak of 34 at 0.9 eV. For light polarised across c, the ε₂ of the transitions between bands is already over 1 at 0.3 eV, the lowest energy that is looked at, so no onset is given. A clear window, in which it stays under 1 just above the plasmon, is looked for only where the plasmon lies under 5 eV.", "At 633 nm, depending on the polarisation, it reflects 46% across c and 52% along c, a contrast of 5 points by the unrounded values.", "The absorption of a small sphere of it in water has no strong, clear peak between 0.5 and 5 eV, but rises to 55 μm² per μm³ by 5 eV. The sphere's plasmon needs ε₁ near −3.5 and a small ε₂.", "From 4.86 eV to 6.97 eV, ε₁ is negative for one polarisation and positive for another, and that is the widest of several such stretches. But to count as hyperbolic it has to be larger in size than ε₂ in both, and no such range is 0.05 eV wide. Within that stretch it comes nearest at 6.44 eV, where ε is −2.3 + 8.4i across c and 1.9 + 7.1i along c."]}, "run_times": {"this_property": ["r²SCAN single point with independent-particle optics (8 atoms, 500 k-points, 138 bands, k·p interpolation between the k-points): 79 s on 4 vCPUs (Intel Xeon)."]}}